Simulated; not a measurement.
{"formula": "C13H19N3S2", "space_group": "P-1", "property": "relaxed structure and formation energy", "method": {"name": "r²SCAN+rVV10", "program": "dft", "known_error": "On molecular and organic crystals with hydrogen in our tests, none with a Hubbard U, it put 14 formation energies 0.1 eV per atom below their measured enthalpies, and made volumes 5% too small, on average. Its competing phases and elements may have used any of our builds. Put on one zero, their energies agreed within 0.13 meV per atom in nine of ten, but about one magnetic run in fifty ended in another state."}, "notes": ["The hull is built from a list of measured and predicted phases of these elements, in the same method. Most of those were relaxed by a learned potential and then loosely by DFT, which in a few left the potential's cell as it was.", "The formation energy leaves out zero-point energy, which matters with so much hydrogen, and in our tests those of compounds rich in N–H bonds lay 0.06 to 0.19 eV per atom below their measured enthalpies.", "The cohesive energy is relative to free atoms, and not to free molecules.", "An organic compound can lie far above the hull and still keep, since its bonds change only over high barriers.", "The groups are judged by their atoms' distances, and leave out bonds to metals.", "A label such as C1 counts that element's sites, in the structure's order.", "The formation energy is relative to graphite, H₂ molecules, N₂ molecules and orthorhombic S₈.", "Our list of phases has no other structure of this formula, so none was compared.", "In a crystal of molecules, the gap in r²SCAN+rVV10 was typically 35 to 45% narrower than by G₀W₀ in our tests."], "structure": {"cell": {"a": 6.749, "b": 8.091, "c": 13.707, "alpha": 89.09, "beta": 84.86, "gamma": 70.16}, "sites": [["C", "2i", 0.0039, 0.2445, 0.086], ["C", "2i", 0.0646, 0.2615, 0.9889], ["C", "2i", 0.0951, 0.1851, 0.2588], ["C", "2i", 0.1382, 0.1741, 0.7399], ["C", "2i", 0.1499, 0.2075, 0.1573], ["C", "2i", 0.184, 0.3234, 0.7886], ["C", "2i", 0.2771, 0.2437, 0.957], ["C", "2i", 0.2646, 0.3679, 0.4689], ["C", "2i", 0.3036, 0.7896, 0.5566], ["C", "2i", 0.3612, 0.1857, 0.1255], ["C", "2i", 0.4239, 0.2037, 0.0289], ["C", "2i", 0.4191, 0.5705, 0.1548], ["C", "2i", 0.4484, 0.7457, 0.1713], ["H", "2i", -0.0159, 0.9133, 0.578], ["H", "2i", 0.04, 0.42, 0.8231], ["H", "2i", 0.0523, 0.7124, 0.0636], ["H", "2i", 0.0209, 0.2242, 0.6868], ["H", "2i", 0.0778, 0.0981, 0.794], ["H", "2i", 0.1593, 0.742, 0.8917], ["H", "2i", 0.1276, 0.443, 0.4309], ["H", "2i", 0.2268, 0.1354, 0.3048], ["H", "2i", 0.2496, 0.3948, 0.7337], ["H", "2i", 0.2821, 0.0846, 0.7009], ["H", "2i", 0.253, 0.2414, 0.4915], ["H", "2i", 0.2774, 0.4422, 0.5322], ["H", "2i", 0.2676, 0.5695, 0.1895], ["H", "2i", 0.3343, 0.8524, 0.1349], ["H", "2i", 0.4777, 0.1551, 0.1789], ["H", "2i", 0.4574, 0.5354, 0.8131], ["H", "2i", 0.4222, 0.7796, 0.2493], ["H", "2i", 0.4262, 0.5408, 0.077], ["H", "2i", 0.4115, 0.8143, 0.9916], ["N", "2i", 0.098, 0.7819, 0.7037], ["N", "2i", 0.1151, 0.8274, 0.6078], ["N", "2i", 0.3375, 0.2613, 0.8611], ["S", "2i", 0.3264, 0.8581, 0.4415], ["S", "2i", 0.4859, 0.3382, 0.3795]], "relaxed_in": "r²SCAN+rVV10", "before_relaxation": {"source": "a measured one from the Crystallography Open Database", "space_group": "P-1", "cell": {"a": 6.934, "b": 8.398, "c": 13.883, "alpha": 89.34, "beta": 84.07, "gamma": 70.32}, "sites": [["C", "2i", 0.0027, 0.226, 0.0868], ["C", "2i", 0.0582, 0.25, 0.9913], ["C", "2i", 0.088, 0.171, 0.2566], ["C", "2i", 0.1352, 0.1912, 0.7435], ["C", "2i", 0.1419, 0.1957, 0.1549], ["C", "2i", 0.1603, 0.3332, 0.7931], ["C", "2i", 0.259, 0.2448, 0.9584], ["C", "2i", 0.2825, 0.3615, 0.471], ["C", "2i", 0.2976, 0.799, 0.5579], ["C", "2i", 0.3418, 0.1876, 0.1228], ["C", "2i", 0.4001, 0.2115, 0.0275], ["C", "2i", 0.4507, 0.5685, 0.1549], ["C", "2i", 0.4775, 0.7352, 0.1711], ["H", "2i", 0.0066, 0.8958, 0.5828], ["H", "2i", 0.0297, 0.4018, 0.827], ["H", "2i", 0.0394, 0.7297, 0.0527], ["H", "2i", 0.0427, 0.2325, 0.6949], ["H", "2i", 0.0797, 0.1274, 0.7894], ["H", "2i", 0.1315, 0.7697, 0.894], ["H", "2i", 0.1579, 0.4202, 0.4428], ["H", "2i", 0.1933, 0.1318, 0.2964], ["H", "2i", 0.2057, 0.4033, 0.7463], ["H", "2i", 0.2665, 0.1199, 0.7134], ["H", "2i", 0.2761, 0.2561, 0.496], ["H", "2i", 0.2981, 0.4296, 0.5227], ["H", "2i", 0.3181, 0.5717, 0.1847], ["H", "2i", 0.3784, 0.8219, 0.1375], ["H", "2i", 0.4389, 0.1655, 0.1671], ["H", "2i", 0.4436, 0.5192, 0.8169], ["H", "2i", 0.4502, 0.7645, 0.2397], ["H", "2i", 0.4604, 0.5459, 0.0866], ["H", "2i", 0.4649, 0.7946, 0.9912], ["N", "2i", 0.0975, 0.7993, 0.7063], ["N", "2i", 0.1156, 0.8413, 0.6096], ["N", "2i", 0.3155, 0.2684, 0.8634], ["S", "2i", 0.3204, 0.8563, 0.443], ["S", "2i", 0.4987, 0.3211, 0.3801]]}}, "values": {"formation_energy_eV_per_atom": -0.052, "energy_above_hull_meV_per_atom": 178, "cohesive_energy_eV_per_atom": 4.52, "band_gap_eV": 2.04, "gap_is_direct": false, "least_direct_gap_eV": 2.11, "density_g_per_cm3": 1.33, "volume_Å3_per_atom": 9.47, "magnetic_order": "none", "covalent_groups_of_non_metals_per_formula_unit": {"C13H19N3S2": 1}, "dimensions_of_bonding": 0, "is_polar": false, "nearest_neighbours_Å": {"H–N": 1.03, "C–H": 1.08, "C–N": 1.3, "C–C": 1.37, "C–S": 1.67}, "neighbours": {"C1, C2, C10 and C11": "1 H at 1.08 to 1.09 Å and 2 C at 1.37 to 1.42 Å (C–C–C 121 to 122°)", "C3": "1 H at 1.10 Å, 1 N at 1.30 Å and 1 C at 1.43 Å (N–C–C 123°)", "C4 and C12": "3 H at 1.09 Å and 1 C at 1.52 Å", "C5": "3 C (2 at 1.41 and 1 at 1.43 Å)", "C6 and C13": "2 H at 1.09 Å (106° apart), 1 N at 1.46 Å and 1 C at 1.52 Å (N–C–C 111 to 113°)", "C7": "1 N at 1.36 Å and 2 C at 1.42 Å", "C8": "3 H at 1.09 Å and 1 S at 1.80 Å", "C9": "1 N at 1.34 Å and 2 S at 1.67 and 1.75 Å", "H1": "1 N at 1.03 Å, facing 1 S at 2.31 Å (N–H···S 163°)", "H2, H3, H4, H5, H6, H7, H8, H9, H10, H11, H12, H13, H14, H15, H16, H17, H18 and H19": "1 C at 1.08 to 1.10 Å", "N1": "1 C at 1.30 Å and 1 N at 1.37 Å (C–N–N 114°)", "N2": "1 H at 1.03 Å, 1 C at 1.34 Å and 1 N at 1.37 Å (C–N–N 121°)", "N3": "3 C (1 at 1.36 and 2 at 1.46 Å)", "S1": "1 C at 1.67 Å", "S2": "2 C at 1.75 and 1.80 Å (102° apart)"}, "lowest_mixture_of_other_formulas": [{"formula": "(NH4)2S", "space_group": "Fm-3m", "share_of_atoms": 0.409, "formation_energy_eV_per_atom": -0.377, "structure_is_from": "OQMD"}, {"formula": "C", "share_of_atoms": 0.304}, {"formula": "CH4", "space_group": "I-43m", "share_of_atoms": 0.236, "formation_energy_eV_per_atom": -0.258, "structure_is_from": "the Materials Project"}, {"formula": "(NH4)2S5", "space_group": "P2_1/c", "share_of_atoms": 0.051, "formation_energy_eV_per_atom": -0.3, "structure_is_from": "the Materials Project"}], "energy_above_that_mixture_meV_per_atom": 178}, "measured": ["Measured at 297 K: a = 6.934 Å, b = 8.398 Å, c = 13.883 Å, α = 89.34°, β = 84.07° and γ = 70.32° (Yu et al., Acta Crystallographica E, 2006; COD 2209134). The relaxed volume is 7.4% smaller. In the measured cell, the relaxed fractional coordinates put every atom but H within 0.22 Å of its measured place, and every H within 0.36 Å. A measured place of H is often rough, above all where it was found with X-rays, which hardly see H and put it too near the atom that it is bonded to."], "notes_on_the_results": {"notes": ["DFT reaches this structure both by itself and after a learned potential has taken the relaxation's first steps. No distortion of lower symmetry was looked for, except any that an order of spins or orbitals brings, so the crystal may be unstable against one.", "Its volume ends 7% smaller than in the measured structure from which it began. The calculation leaves out thermal and zero-point expansion.", "The strongest bonds, judged by their lengths, form separate C₁₃H₁₉N₃S₂ groups, and the shortest contact between those is H–H at 2.07 Å. Between atoms other than H it is C–C at 3.19 Å.", "No moments survive from a start with parallel spins.", "The band gap is indirect, from a point near k = (0.29, 0.37, 0.34) to the zone-boundary point k = (0, 0.5, −0.5). The least direct gap lies at a point near k = (0.12, 0.46, 0.3). Here k is in the reciprocal axes of the conventional cell."]}, "run_times": {"relaxation_and_ground_state": ["The learned potential PET-MAD, first guess at the structure, which DFT may not use (74 atoms): 40 s on 4 vCPUs (AMD EPYC).", "r²SCAN+rVV10 single point, 2 runs (74 atoms, 18 k-points, spin-polarised): 27 to 34 s each on 16 vCPUs (Intel Xeon).", "r²SCAN+rVV10 relaxation, 4 runs (74 atoms): from 20 s (18 k-points, 2 steps) to 81 s (18 k-points, 16 steps) on 16 vCPUs (Intel Xeon), summing to 3.5 min.", "r²SCAN+rVV10 single point with band energies, 3 runs (74 atoms, 18 k-points): from 22 s (bands at 30 k-points) to 73 s (bands at 96 k-points) on 16 vCPUs (Intel Xeon), summing to 2.8 min.", "Together these used 2.0 vCPU-hours."]}}